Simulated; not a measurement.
{"formula": "Ta5S8", "space_group": "C2/m", "property": "magnetic moments under pressure", "method": {"name": "r²SCAN+rVV10, from cells of slightly less and more volume with the shape and atoms relaxed, at 0 K", "program": "dft", "known_error": "In our tests of r²SCAN on three strongly magnetic metals, the net moment's fall with pressure was within 12% of the measured one in two of them, but three times too small in YFe₂, and in 29 crystals whose d ln m/d ln V was 1 or more, another meta-GGA found no magnetic order in half, and typically differed by a factor of two in the rest."}, "notes": ["Its molecules, chains or layers are only weakly bound to one another, so the modulus, and any slope per GPa, is rough.", "The values leave out spin–orbit coupling."], "caution": "The crystal's structure or ground state is in some doubt; see the notes after the results.", "structure": {"cell": {"a": 25.487, "b": 3.261, "c": 5.747, "beta": 102.03}, "sites": [["Ta", "2a", 0, 0, 0], ["Ta", "4i", 0.1293, 0, 0.1302], ["Ta", "4i", 0.3717, 0, 0.3631], ["S", "4i", 0.0637, 0, 0.7393], ["S", "4i", 0.1914, 0, 0.8587], ["S", "4i", 0.3093, 0, 0.6411], ["S", "4i", 0.4371, 0, 0.7548]], "relaxed_in": "r²SCAN+rVV10", "starting_structure": "a calculated one from the Materials Project"}, "values": {"log_moment_slope_with_log_volume": null, "hydrostatic_bulk_modulus_GPa": 66.6}, "ground_state": {"method": "r²SCAN+rVV10", "program": "dft", "energy_above_hull_meV_per_atom": 35, "magnetic_order": "antiferromagnetic"}, "notes_on_the_results": {"notes": ["With 2% less and more volume (steps of 0.02 in ln V), and the shape and atoms relaxed, in the same magnetic order, the pressure changes by +1.52 and −1.14 GPa, which is a bulk modulus of 66.6 GPa. Each 1% of volume changes a by 0.61%, b by 0.17% and c by 0.18%, and the angles too.", "The moments are too weak for a slope, at 0.041 μB per atom. From the squeezed cell to the stretched one, the integral of the spin density's size is 0.037, 0.041 and 0.044 μB per atom.", "The remaining notes are on the crystal's structure and ground state.", "The crystal lies 35 meV per atom above another structure of this formula, one built by analogy with a form of Nb₄VS₈, in space group P6_3/mmc.", "Only some starts reach its moments, and DFT often gives such a metal moments that the real one lacks, so this one's may not be real.", "Spin–orbit coupling takes the ground state's largest spin moment from 0.18 to 0.12 μB."]}, "run_times": {"this_property": ["r²SCAN+rVV10 relaxation in a fixed cell, 11 runs (26 atoms, 216 k-points, spin-polarised): from 2.8 min (3 steps) to 5.3 min (6 steps) on 16 vCPUs (AMD EPYC), summing to 45 min."]}}